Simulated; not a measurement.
{"formula": "Mg2CoB6", "space_group": "Pbam", "property": "plasma frequency and Fermi velocity", "method": {"name": "r²SCAN", "program": "The DFT code and BoltzTraP2 26.3.1", "known_error": "In our tests on 28 metals, its plasma frequencies missed the measured ones by 13% in the median and were mostly too high, most of all in the magnets Fe and FeSn, at 1.7 and 2.6 times the measured."}, "notes": ["BoltzTraP2 interpolated the bands from 135 irreducible k-points. The sums over the Fermi surface are at 300 K, without spin–orbit coupling. The plasma frequency is Drude's, unscreened. All electrons are taken to have one mean free path λ, which isn't calculated. Correlations that make electrons heavier are left out."], "values": {"plasma_frequency_eV": 2.32, "rms_fermi_velocity_1e5_m_per_s": 3.13, "resistivity_times_mean_free_path_1e-16_ohm_m2": 32.6, "lowest_plasma_frequency_eV": 1.57, "highest_plasma_frequency_eV": 3.22, "resistivity_times_mean_free_path_along_best_axis_1e-16_ohm_m2": 18.7, "resistivity_times_mean_free_path_along_worst_axis_1e-16_ohm_m2": 61.3}, "structure": {"cell": {"a": 8.767, "b": 11.022, "c": 3.237}, "sites": [["Mg", "4g", 0.0569, 0.1306, 0], ["Mg", "4g", 0.1755, 0.4148, 0], ["Co", "4g", 0.1416, 0.6815, 0], ["B", "4h", 0.0169, 0.2887, 0.5], ["B", "4h", 0.0558, 0.5664, 0.5], ["B", "4h", 0.0961, 0.974, 0.5], ["B", "4h", 0.1308, 0.8171, 0.5], ["B", "4h", 0.2063, 0.2375, 0.5], ["B", "4h", 0.2479, 0.0808, 0.5]], "relaxed_in": "r²SCAN", "starting_structure": "a calculated one from the Open Quantum Materials Database"}, "ground_state": {"method": "r²SCAN", "program": "dft", "energy_above_hull_meV_per_atom": 0, "magnetic_order": "none"}, "notes_on_the_results": {"notes": ["The plasma frequency is 3.22 eV along c, 1.83 along b and 1.57 along a, with a root mean square of 2.32. On their own k-mesh, these sums have 0.18 states per eV and atom at the Fermi level.", "The resistivity times λ is 18.7 × 10⁻¹⁶ Ω m² along c, 44.6 along b and 61.3 along a, with a harmonic mean of 32.6."]}, "run_times": {"this_property": ["r²SCAN single point with band energies, 3 runs (36 atoms, 144 k-points): from 15 s (bands at 56 k-points) to 38 s (bands at 135 k-points) on 16 vCPUs, summing to 72 s.", "BoltzTraP2, band interpolation and Boltzmann transport, 2 runs (36 atoms): 3 s (9 bands, 56 irreducible k-points) and 3 s (10 bands, 135 irreducible k-points) on 4 vCPUs (Intel Xeon).", "Together these used 20 vCPU-minutes."]}}